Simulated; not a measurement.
{"material": "amorphous SiO₂/largely crystalline HfO₂ with an oxide layer of 75% Dy and 25% Gd", "family": "dipole layers between amorphous silica and largely crystalline hafnia", "design": {"dopant": "Gd", "codopant": "Dy", "share": 75}, "added_cations_1e14_per_cm2": {"Dy": 5.44, "Gd": 1.81}, "method": "Learned potentials made this structure. NEP89 quenched the two films, and PET-MAD relaxed them, and then, with every mass set to 25 u, melted the middle of the stack at 5000 K, held it at 3200 K for 4.5 ps, cooled it to 1400 K in 9 ps and then to 100 K, and relaxed it. r²SCAN in VASP at 420 eV (PAW, Γ point, dipole correction) then relaxed it for up to 12 steps, towards 0.12 eV/Å. Atoms tagged 0 stayed where the potentials put them, and those tagged 2 moved as one body. A threshold shift is the vacuum step of a blank, which is the same stack with a layer of HfO₂, less this stack's. The learned potential is poor for open 4f shells, so it melted Y in place of Dy, and only the DFT relaxation tells the two apart. There Dy is trivalent, with its 4f electrons held in the core, so their levels are left out of the gap. The learned potential is poor for open 4f shells, so it melted Y in place of Gd, and only the DFT relaxation tells the two apart. There Gd is trivalent, with its 4f electrons held in the core, so their levels are left out of the gap. Our DFT code has no PAW file of Eu, Gd or Yb with 4f in the core, so VASP calculated these cells. The undoped ones are our DFT code's.", "check_against_measurements": "This method missed its check: for six elements, differences between mean shifts were 0.32 V off, where 0.25 was allowed and predicting no change gives 0.44. That supports a large change's direction, and not its size. The other quantities are unchecked. Measured with Dy alone, in other stacks: about −0.25 V from a 1 nm cap, of which an unknown share reached the interface (Van Elshocht et al., Journal of Vacuum Science and Technology B 27, 209, 2009). Measured with Gd alone, in other stacks: about −0.35 V from a cap of unknown dose, though +0.11 V without the gate's silicon overlayer (Caraveo-Frescas et al., Applied Physics Letters, 2012).", "limits": "There is no silicon channel, gate metal or fixed charge, and the layer was put at the interface by hand. The potentials have no explicit long-range electrostatics. PET-MAD's energies favour large dipoles more than r²SCAN's do, so it probably exaggerates differences between layers. The slab's free faces can set its gap. The melt's height is fixed by an assumed volume for each oxide, which the added thickness mostly repeats.", "note": "This is one small glass. Its step scatters from glass to glass by 0.6 to 1.2 V, depending on the layer, so only the mean of many is a prediction. A state's shares are of its weight inside VASP's PAW spheres, and another division would give other shares.", "caution": "Some of these results are doubtful; see the notes after them.", "zero_of_the_shifts": "The blank only adds HfO₂ to HfO₂, which should shift nothing, yet its vacuum step lies 0.26 ± 0.05 V from that of the stack with no layer, for an unknown cause. So the zero of these shifts is unsure by about that much, and those from the blank were mostly more negative than the measured ones.", "threshold_shift_of_all_cells_V": {"mean": -0.451, "standard_error": 0.075, "cells": 128, "mean_from_the_stack_with_no_layer": -0.186}, "r2SCAN": {"vacuum_step_hafnia_less_silica_eV": -0.901, "slab_gap_eV": 4.191, "highest_filled_state_shares": {"Si": 0.0, "O": 0.95, "Hf": 0.05, "Dy": 0.0, "Gd": 0.0}, "lowest_empty_state_shares": {"Si": 0.03, "O": 0.26, "Hf": 0.16, "Dy": 0.49, "Gd": 0.06}, "threshold_shift_V": -0.792, "largest_force_left_eV_per_angstrom": 0.318, "dopants": {"Dy": {"effective_coordination_number": 5.22, "oxygen_bond_angstrom": 2.262, "share_of_its_oxygens_on_Si": 0.36, "share_of_its_oxygens_on_Hf": 0.52}, "Gd": {"effective_coordination_number": 4.76, "oxygen_bond_angstrom": 2.243, "share_of_its_oxygens_on_Si": 0.5, "share_of_its_oxygens_on_Hf": 0.12}}, "Si_O_Si_bridges": 43, "oxygens_on_one_Si": 10, "O_O_bonds": 0}, "structure_from_the_learned_potentials": {"cell_angstrom": [10.5, 10.5, 29.0], "elements": "Si O O O O O Si O O O O O Si Si O Si O O O Si O O O Si O Si Si Si O O Si Si O Si Si Si O O O Si Si O Si O O Si O O O O O Si O Si O O O O Si O Si O Si O O O O O O O O O O O O O O O Hf Hf O O O O O Hf Hf Hf Hf O O O O O O O Hf O Hf Hf O Hf O Hf Hf O O O O O Hf O O O O O O Hf O O O Hf O O Hf Hf O Hf O O Hf O Hf Hf O Hf O O O O O O Hf Hf O O O O O O Dy O O O Dy O Dy Dy O Gd Gd Dy O Dy", "tags": "11011111001111111000010010000111011000100000100000101010101000101110011111122212122121211121221121222221222111211212211212111112221221221112221111111111111111111111", "positions_angstrom": [[9.603, 1.279, 11.574], [3.336, 8.437, 15.613], [5.498, 1.942, 7.638], [5.148, 8.027, 11.702], [7.977, 1.449, 11.706], [3.609, 8.349, 9.53], [2.632, 7.092, 9.198], [9.774, 10.155, 11.787], [8.62, 5.064, 6.538], [3.021, 6.167, 7.844], [3.121, 1.352, 12.268], [7.629, 3.826, 10.812], [4.936, 8.853, 10.326], [7.073, 2.762, 11.921], [2.814, 7.17, 13.3], [10.027, 6.235, 12.775], [6.723, 6.071, 11.56], [2.45, 4.68, 5.635], [6.457, 4.384, 7.867], [3.416, 8.642, 6.099], [3.221, 0.674, 7.278], [8.12, 5.844, 9.148], [1.993, 8.897, 6.895], [6.089, 3.212, 6.815], [1.357, 6.514, 15.528], [8.752, 9.887, 7.16], [2.376, 6.126, 6.329], [6.188, 8.374, 7.65], [5.011, 3.895, 5.812], [3.738, 1.82, 9.748], [2.493, 6.034, 12.172], [4.299, 1.332, 11.202], [9.232, 0.253, 5.86], [7.935, 5.405, 10.687], [2.772, 7.028, 14.962], [0.744, 7.982, 7.421], [3.233, 3.182, 7.63], [9.786, 8.64, 7.332], [1.114, 7.62, 8.951], [7.53, 5.58, 7.654], [8.826, 3.444, 6.439], [0.48, 1.343, 7.478], [0.002, 1.269, 5.918], [3.533, 9.895, 5.068], [2.574, 6.329, 10.605], [3.462, 3.5, 6.031], [7.404, 2.807, 5.968], [4.726, 8.61, 7.032], [8.807, 0.345, 8.479], [3.287, 2.171, 5.124], [6.082, 6.89, 13.948], [3.953, 1.818, 8.179], [10.31, 2.204, 12.671], [2.821, 0.724, 5.671], [3.396, 4.723, 12.362], [9.991, 2.781, 5.511], [5.502, 2.378, 11.668], [9.069, 2.975, 7.981], [6.446, 7.419, 12.454], [6.768, 6.92, 7.232], [9.789, 1.638, 8.538], [0.836, 6.633, 6.491], [9.084, 9.152, 12.859], [7.237, 9.408, 6.986], [7.678, 8.466, 12.374], [10.186, 1.747, 10.102], [0.984, 5.516, 12.54], [3.229, 7.18, 5.418], [1.272, 0.677, 5.157], [9.289, 5.919, 11.386], [9.312, 5.624, 14.064], [6.139, 8.585, 9.259], [1.07, 5.352, 20.223], [9.016, 5.334, 20.19], [9.117, 3.508, 18.318], [10.13, 5.332, 23.882], [2.072, 5.338, 23.922], [7.641, 3.59, 22.114], [7.62, 10.39, 15.784], [0.924, 0.082, 23.502], [9.092, 10.486, 18.244], [10.167, 3.582, 21.925], [2.074, 8.831, 23.922], [3.734, 3.211, 14.44], [4.874, 5.344, 23.863], [10.425, 0.067, 19.792], [3.505, 8.837, 22.387], [10.433, 3.597, 19.814], [2.51, 5.432, 18.82], [3.784, 8.872, 20.25], [4.876, 1.843, 23.865], [1.054, 8.79, 20.185], [10.166, 7.084, 21.926], [4.915, 7.089, 21.905], [3.878, 1.781, 20.183], [6.605, 3.54, 18.152], [8.758, 5.34, 22.41], [7.971, 8.485, 16.378], [8.757, 1.84, 22.409], [0.925, 7.084, 23.504], [7.643, 7.092, 22.114], [6.166, 0.092, 23.497], [4.874, 8.841, 23.861], [2.464, 8.774, 18.716], [0.926, 3.583, 23.504], [2.386, 0.084, 22.104], [4.914, 3.587, 21.909], [1.338, 10.376, 18.271], [8.103, 1.788, 16.226], [3.821, 5.384, 20.316], [6.167, 3.591, 23.497], [6.51, 7.057, 18.019], [6.318, 8.825, 19.912], [7.314, 5.342, 23.926], [6.328, 1.741, 19.828], [2.389, 3.587, 22.107], [10.13, 8.84, 23.881], [7.845, 8.776, 18.532], [3.827, 3.859, 18.222], [2.076, 1.833, 23.921], [6.667, 10.488, 17.913], [6.167, 7.091, 23.494], [6.308, 5.326, 19.905], [9.145, 7.061, 18.237], [5.231, 7.048, 19.767], [7.827, 5.193, 18.41], [8.973, 1.781, 20.219], [3.506, 1.836, 22.39], [7.317, 1.843, 23.932], [7.639, 0.093, 22.115], [5.212, 3.556, 19.7], [7.314, 8.843, 23.927], [3.505, 5.339, 22.389], [5.195, 0.061, 19.69], [2.386, 7.087, 22.102], [8.757, 8.842, 22.408], [9.022, 8.779, 20.236], [1.313, 3.886, 18.136], [1.318, 7.083, 18.307], [4.914, 0.09, 21.908], [10.134, 1.834, 23.878], [10.165, 0.08, 21.922], [10.405, 7.068, 19.862], [7.856, 1.832, 18.432], [3.95, 5.91, 15.376], [8.799, 9.972, 14.224], [0.945, 1.854, 19.992], [5.78, 9.89, 15.296], [7.131, 3.431, 13.415], [3.944, 10.301, 18.032], [9.041, 3.514, 14.931], [4.921, 10.382, 10.821], [10.104, 7.859, 13.096], [8.365, 5.189, 16.403], [5.578, 7.631, 16.01], [2.626, 1.746, 16.357], [9.638, 6.856, 15.98], [3.771, 0.125, 15.791], [3.842, 7.088, 18.278], [2.456, 3.899, 16.009], [1.868, 2.997, 12.985], [5.101, 4.588, 13.697], [0.731, 3.511, 14.849], [2.482, 1.816, 18.487]]}, "structure_after_r2SCAN": {"cell_angstrom": [10.5, 10.5, 29.0], "elements": "Si O O O O O Si O O O O O Si Si O Si O O O Si O O O Si O Si Si Si O O Si Si O Si Si Si O O O Si Si O Si O O Si O O O O O Si O Si O O O O Si O Si O Si O O O O O O O O O O O O O O O Hf Hf O O O O O Hf Hf Hf Hf O O O O O O O Hf O Hf Hf O Hf O Hf Hf O O O O O Hf O O O O O O Hf O O O Hf O O Hf Hf O Hf O O Hf O Hf Hf O Hf O O O O O O Hf Hf O O O O O O Dy O O O Dy O Dy Dy O Gd Gd Dy O Dy", "tags": "11011111001111111000010010000111011000100000100000101010101000101110011111122212122121211121221121222221222111211212211212111112221221221112221111111111111111111111", "positions_angstrom": [[9.669, 0.857, 11.451], [3.781, 7.59, 15.761], [5.498, 1.942, 7.638], [5.359, 7.723, 11.671], [8.033, 0.98, 11.481], [3.698, 8.228, 9.587], [2.648, 7.048, 9.216], [9.926, 9.734, 11.51], [8.62, 5.064, 6.538], [3.021, 6.167, 7.844], [3.169, 0.89, 12.12], [7.687, 3.396, 10.589], [5.07, 8.628, 10.358], [7.212, 2.338, 11.748], [3.222, 6.499, 13.32], [10.266, 5.677, 12.545], [6.832, 5.61, 11.475], [2.45, 4.68, 5.635], [6.457, 4.384, 7.867], [3.416, 8.642, 6.099], [3.221, 0.674, 7.278], [8.168, 5.714, 9.134], [1.993, 8.897, 6.895], [6.089, 3.212, 6.815], [1.877, 5.6, 15.434], [8.752, 9.887, 7.16], [2.376, 6.126, 6.329], [6.188, 8.374, 7.65], [5.011, 3.895, 5.812], [3.819, 1.665, 9.738], [2.755, 5.589, 12.031], [4.393, 1.054, 11.138], [9.232, 0.253, 5.86], [8.031, 4.979, 10.562], [3.27, 6.241, 14.968], [0.744, 7.982, 7.421], [3.233, 3.182, 7.63], [9.786, 8.64, 7.332], [1.149, 7.624, 8.951], [7.53, 5.58, 7.654], [8.826, 3.444, 6.439], [0.48, 1.343, 7.478], [0.002, 1.269, 5.918], [3.533, 9.895, 5.068], [2.582, 6.255, 10.593], [3.462, 3.5, 6.031], [7.404, 2.807, 5.968], [4.726, 8.61, 7.032], [8.807, 0.345, 8.479], [3.287, 2.171, 5.124], [6.347, 6.406, 13.831], [3.953, 1.818, 8.179], [10.274, 1.72, 12.664], [2.821, 0.724, 5.671], [3.682, 4.303, 11.888], [9.991, 2.781, 5.511], [5.593, 2.086, 11.633], [9.069, 2.975, 7.981], [6.648, 6.989, 12.356], [6.768, 6.92, 7.232], [9.789, 1.638, 8.538], [0.836, 6.633, 6.491], [9.372, 8.609, 12.563], [7.237, 9.408, 6.986], [7.941, 7.939, 12.14], [10.273, 1.598, 10.089], [1.257, 4.997, 12.38], [3.229, 7.18, 5.418], [1.272, 0.677, 5.157], [9.471, 5.258, 11.22], [9.627, 5.054, 13.863], [6.234, 8.447, 9.254], [2.103, 4.439, 20.054], [10.061, 4.433, 20.016], [10.101, 2.631, 18.133], [11.196, 4.418, 23.682], [3.139, 4.424, 23.722], [8.707, 2.676, 21.914], [8.231, 9.556, 15.703], [1.991, -0.831, 23.302], [10.056, 9.641, 18.116], [11.233, 2.668, 21.725], [3.14, 7.918, 23.722], [3.824, 2.818, 13.973], [5.941, 4.43, 23.663], [11.452, -0.826, 19.585], [4.571, 7.923, 22.187], [11.429, 2.681, 19.636], [3.546, 4.502, 18.678], [4.804, 7.948, 20.031], [5.942, 0.93, 23.665], [2.068, 7.899, 19.948], [11.233, 6.17, 21.726], [5.982, 6.175, 21.705], [4.917, 0.864, 20.014], [7.6, 2.65, 18.05], [9.824, 4.426, 22.21], [8.906, 7.759, 16.238], [9.824, 0.926, 22.209], [1.991, 6.171, 23.304], [8.709, 6.178, 21.914], [7.232, -0.822, 23.297], [5.941, 7.927, 23.661], [3.457, 7.879, 18.496], [1.993, 2.67, 23.304], [3.453, -0.83, 21.904], [5.981, 2.673, 21.709], [2.338, 9.485, 18.026], [8.781, 0.952, 16.081], [4.864, 4.536, 20.137], [7.234, 2.677, 23.296], [7.509, 6.211, 17.875], [7.344, 7.947, 19.768], [8.381, 4.428, 23.726], [7.354, 0.831, 19.678], [3.456, 2.673, 21.907], [11.196, 7.926, 23.681], [8.846, 7.904, 18.382], [4.838, 2.935, 18.151], [3.143, 0.919, 23.721], [7.608, 9.597, 17.8], [7.234, 6.178, 23.294], [7.324, 4.452, 19.751], [10.124, 6.158, 18.061], [6.259, 6.182, 19.599], [8.797, 4.301, 18.296], [10.016, 0.919, 20.044], [4.572, 0.923, 22.19], [8.384, 0.929, 23.732], [8.705, -0.821, 21.915], [6.236, 2.647, 19.562], [8.381, 7.929, 23.727], [4.572, 4.425, 22.189], [6.201, -0.831, 19.511], [3.453, 6.173, 21.902], [9.823, 7.929, 22.208], [10.064, 7.865, 20.041], [2.297, 2.967, 18.045], [2.388, 6.142, 18.166], [5.98, -0.824, 21.708], [11.201, 0.92, 23.678], [11.232, -0.834, 21.722], [11.44, 6.152, 19.663], [8.846, 0.964, 18.282], [4.479, 5.153, 15.305], [9.174, 9.346, 13.974], [1.969, 0.939, 19.794], [6.38, 8.956, 15.338], [7.365, 2.964, 13.245], [4.902, 9.454, 17.858], [9.367, 2.741, 14.688], [5.113, 10.155, 10.816], [10.404, 7.315, 12.68], [9.04, 4.319, 16.27], [6.131, 6.734, 16.066], [3.516, 1.029, 16.14], [10.235, 6.012, 15.783], [4.379, -0.788, 15.697], [4.911, 6.212, 18.04], [2.813, 3.107, 15.804], [1.962, 2.595, 12.705], [5.315, 4.11, 13.337], [1.024, 2.797, 14.719], [3.515, 0.973, 18.316]]}, "notes_on_the_results": {"known_limit": "Where our DFT code holds a lanthanide's 4f shell in the core, it uses pslibrary's PAW files with an added f projector. That projector was set by agreement with VASP, so a repeat in VASP isn't wholly independent. "}, "run_times": ["melt and quench of 2 cells with the learned potential PET-MAD, 64 runs (164 atoms): 3,601 to 6,739 s each on 4 vCPUs (AMD EPYC).", "r²SCAN relaxation in VASP, 128 runs (164 atoms): 1,107 to 6,938 s each on 16 vCPUs (AMD EPYC, Intel Xeon).", "HSE06 single point in VASP, 4 runs (164 atoms): 1,391 to 2,169 s each on 16 vCPUs (AMD EPYC, Intel Xeon)."]}